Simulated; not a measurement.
{"formula": "C6H9AsO6", "space_group": "R3c", "property": "band gap", "method": {"name": "HSE06, without phonons or spin–orbit coupling, but for the values that name the coupling", "program": "dft", "known_error": "In our tests on crystals of molecules or rare-gas atoms, HSE06's gap was 2 to 4.6 eV narrower than our G₀W₀'s and 3.8 narrower than one measured band gap, though 0.3 above one edge of absorption."}, "notes": ["Coordinates of k are in the reciprocal axes of the conventional cell."], "structure": {"cell": {"a": 12.818, "c": 9.26}, "sites": [["C", "18b", -0.0016, 0.4506, 0], ["C", "18b", 0.1047, 0.2263, 0.4089], ["H", "18b", 0.0082, 0.4687, 0.884], ["H", "18b", -0.006, 0.3639, 0.0153], ["H", "18b", 0.1975, 0.415, 0.3745], ["As", "6a", 0, 0, 0.4827], ["O", "18b", 0.0104, 0.1226, 0.3658], ["O", "18b", 0.0549, 0.2254, 0.0042]], "relaxed_in": "r²SCAN+rVV10", "starting_structure": "a measured one from the Crystallography Open Database"}, "values": {"band_gap_eV": 6.31, "gap_type": "indirect", "valence_top_at": "Γ", "conduction_bottom_at": "zone-boundary point k = (0.5, 0.5, 0)", "least_direct_gap_eV": 6.4, "least_direct_gap_at": "Γ", "band_gap_with_spin_orbit_eV": 6.29}, "ground_state": {"method": "r²SCAN+rVV10", "program": "dft", "energy_above_hull_meV_per_atom": 145, "band_gap_eV": 5.13, "magnetic_order": "none"}, "notes_on_the_results": {"notes": ["The gap with spin–orbit coupling is HSE06's, less the 0.02 eV that the coupling takes from the gap in r²SCAN on this structure.", "The remaining notes are on the crystal's structure and ground state.", "Its volume ends 9% smaller than in the measured structure from which it began. The calculation leaves out thermal and zero-point expansion."]}, "run_times": {"this_property": ["HSE06 single point with band energies (44 atoms, 3×3×3 k-mesh, bands at 3 k-points): 63 s on 16 vCPUs (AMD EPYC).", "r²SCAN single point, 2 runs (44 atoms): 17 s (3×3×3 k-mesh) and 2.2 min (100 k-points) on 4 vCPUs (AMD EPYC).", "r²SCAN single point with band energies (44 atoms, 3×3×3 k-mesh, bands at 37 k-points): 3 s on one H100 GPU.", "r²SCAN single point with band energies, 2 runs (44 atoms, 3×3×3 k-mesh): 30 s (bands at 12 k-points) and 48 s (bands at 33 k-points) on 4 vCPUs (Intel Xeon 6975P-C).", "r²SCAN+SOC single point with band energies (44 atoms, 3×3×3 k-mesh, with a search for the band edges over many further k-points): 60 s on 16 vCPUs (AMD EPYC).", "Together these used 48 vCPU-minutes and 3 s of an H100.", "Of these, the runs added for a study of the band edges with spin–orbit coupling (methods run: r²SCAN, r²SCAN+SOC) used 31 vCPU-minutes and 3 s of an H100.", "A calculation may also rest on runs that weren't added for it."]}}